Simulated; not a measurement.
{"formula": "Ge2TeS2", "space_group": "Cc", "property": "electric field gradients and quadrupole couplings", "method": {"name": "r²SCAN+rVV10", "program": "dft", "known_error": "In our tests on 74 crystals, 83 quadrupole couplings of various elements lay typically 10% from the measured ones, and within 25% four times in five, though small ones can be far off."}, "notes": ["The gradients are for atoms at rest. Vzz is the tensor's principal value of largest size. A coupling is the size of eQVzz/h, for the isotope's tabulated quadrupole moment Q (Stone, IAEA, INDC(NDS)-0833, 2021). A site's number counts its element's sites in the structure's order.", "Spin–orbit coupling is left out, which can move the gradients at and beside Te. In our tests it moved some heavy elements' by next to nothing, and Bi's in Bi₂Se₃ by over half.", "The remaining notes are on the crystal's structure and ground state.", "The gap in r²SCAN+rVV10 is typically 20 to 30% too narrow, by our tests."], "caution": "Some of these results are doubtful; see the notes after them.", "values": {"sites": {"Ge1": {"Vzz_1e21_V_per_m2": -6.25, "asymmetry": 0.94, "isotope": "73Ge", "quadrupole_coupling_size_MHz": 29.6, "highest_NQR_line_MHz": 4.57}, "Ge2": {"Vzz_1e21_V_per_m2": -12.9, "asymmetry": 0.56, "isotope": "73Ge", "quadrupole_coupling_size_MHz": 61.3, "highest_NQR_line_MHz": 9.96}, "Te": {"Vzz_1e21_V_per_m2": -68.8, "asymmetry": 0.47}, "S1": {"Vzz_1e21_V_per_m2": -17.1, "asymmetry": 0.43, "Vzz_axis": "at 87° to its shortest bond (to Ge)", "isotope": "33S", "quadrupole_coupling_size_MHz": 28.7, "highest_NQR_line_MHz": 14.8}, "S2": {"Vzz_1e21_V_per_m2": 5.74, "asymmetry": 0.35, "Vzz_axis": "at 19° to its shortest bond (to Ge)", "isotope": "33S", "quadrupole_coupling_size_MHz": 9.63, "highest_NQR_line_MHz": 4.91}}}, "structure": {"cell": {"a": 9.668, "b": 14.206, "c": 6.706, "beta": 135.03}, "sites": [["Ge", "4a", 0, 0.0596, 0], ["Ge", "4a", 0.229, 0.2313, 0.1463], ["Te", "4a", 0.3291, 0.4151, -0.0218], ["S", "4a", 0.3203, 0.0742, 0.2941], ["S", "4a", 0.4578, 0.2965, 0.6099]], "relaxed_in": "r²SCAN+rVV10", "starting_structure": "a calculated one from the Alexandria database"}, "ground_state": {"method": "r²SCAN+rVV10", "program": "dft", "energy_above_hull_meV_per_atom": 159, "magnetic_order": "none"}, "notes_on_the_results": {"notes": ["By Löwdin's projections, S1's p orbital along the axis of Vzz holds 1.80 electrons, and the two across it 1.34 each on average; S2's p orbital along the axis of Vzz holds 1.35 electrons, and the two across it 1.51 each on average. These counts move charge from anions to cations, so they compare only between sites with like neighbours, and to about 0.03 electron. In our tests such counts followed large changes of a gradient, but not always those of about 10%.", "Where the asymmetry is near 1, Vzz's sign and axis say little."]}, "run_times": {"this_property": ["r²SCAN+rVV10 single point with electric field gradients (10 atoms, 128 k-points): 9 s on 16 vCPUs (AMD EPYC).", "r²SCAN+rVV10 single point (10 atoms, 128 k-points): 17 s on 16 vCPUs (AMD EPYC).", "Together these used 6.9 vCPU-minutes."]}}